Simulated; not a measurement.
{"formula": "BiP", "space_group": "C2/m", "property": "Bader charges", "method": {"name": "r²SCAN+rVV10, with Bader's analysis of the density", "program": "our DFT code", "known_error": "In our tests on over 100 crystals, our DFT code's and VASP's mean charges of an element differed by 0.01 e in the median, and by about 0.3 e at most, in perchlorates, where our DFT code's match a calculation with all the electrons."}, "notes": ["A Bader charge is not an oxidation state: in a salt it's usually smaller, and in an alloy it also counts how the atoms share the space.", "Our own script averages the atoms' charges, and gives any maximum of the density on a bond between two like atoms of a non-metal or metalloid to those atoms.", "Electrons between the atoms, as in an electride, count as an atom's unless the density has a maximum there.", "The values leave out spin–orbit coupling."], "caution": "The crystal's structure or ground state is in some doubt; see the notes after the results.", "values": {"mean_charges_e": {"Bi": 0.26, "P": -0.26}, "mean_basin_volumes_Å3": {"Bi": 32.5, "P": 23.6}}, "structure": {"cell": {"a": 12.719, "b": 3.267, "c": 5.579, "beta": 104.54}, "sites": [["Bi", "4i", 0.1203, 0, 0.4568], ["P", "4i", 0.1901, 0, 0.9692]], "relaxed_in": "r²SCAN+rVV10", "starting_structure": "a calculated one from the Alexandria database"}, "ground_state": {"method": "r²SCAN+rVV10", "program": "our DFT code", "energy_above_hull_meV_per_atom": 77, "magnetic_order": "none"}, "notes_on_the_results": {"notes": ["The remaining notes are on the crystal's structure and ground state.", "The crystal's relaxation began in space group P-1 with 4 atoms in the primitive cell, and ended within 0.03 Å of the higher symmetry of space group C2/m.", "Another structure of this formula, one built by analogy with a form of BiSb, in space group R3m, lies 15 meV per atom below the crystal."]}, "run_times": {"this_property": ["Our DFT code, r²SCAN+rVV10 single point with Bader charges (4 atoms, 2,160 k-points): 30 s on 16 vCPUs (Intel Xeon)."]}}